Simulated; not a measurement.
{"formula": "Ca3MgAg8", "space_group": "R3m", "property": "relaxed structure and formation energy", "method": {"name": "r²SCAN", "program": "dft", "known_error": "On alloys and other crystals with few anions or none in our tests, it missed measured formation enthalpies by 0.05 eV per atom and volumes by 1.5% on average. Its competing phases and elements may have used any of our builds. Put on one zero, their energies agreed within 0.13 meV per atom in nine of ten, but about one magnetic run in fifty ended in another state."}, "notes": ["A learned potential took the relaxation's first steps, and DFT finished it. No distortion of lower symmetry was looked for, except any that an order of spins or orbitals brings, so the crystal may be unstable against one.", "The hull is built from a list of measured and predicted phases of these elements, in the same method. Most of those were relaxed by a learned potential and then loosely by DFT, which in a few left the potential's cell as it was.", "In our tests the cohesive energies of 22 transition metals missed by 0.4 eV per atom on average, and a compound carries its elements' errors in proportion.", "The states at the Fermi level are averaged over about 0.1 eV.", "A label such as Ca1 counts that element's sites, in the structure's order.", "The formation energy is relative to fcc Ca, hcp Mg and fcc Ag.", "Our list of phases has no other structure of this formula, so none was compared."], "structure": {"cell": {"a": 5.639, "c": 27.809}, "sites": [["Ca", "3a", 0, 0, 0], ["Ca", "3a", 0, 0, 0.1283], ["Ca", "3a", 0, 0, 0.5121], ["Mg", "3a", 0, 0, 0.6331], ["Ag", "3a", 0, 0, 0.3172], ["Ag", "3a", 0, 0, 0.8177], ["Ag", "9b", 0.167, 0.833, 0.4001], ["Ag", "9b", 0.1674, 0.8326, 0.9016]], "relaxed_in": "r²SCAN", "before_relaxation": {"source": "a calculated one from the Alexandria database", "space_group": "R3m", "cell": {"a": 5.716, "c": 27.893}, "sites": [["Ca", "3a", 0, 0, 0], ["Ca", "3a", 0, 0, 0.1291], ["Ca", "3a", 0, 0, 0.5122], ["Mg", "3a", 0, 0, 0.6334], ["Ag", "3a", 0, 0, 0.3174], ["Ag", "3a", 0, 0, 0.818], ["Ag", "9b", 0.167, 0.833, 0.4002], ["Ag", "9b", 0.1673, 0.8327, 0.9018]]}}, "values": {"formation_energy_eV_per_atom": -0.219, "energy_above_hull_meV_per_atom": 34, "cohesive_energy_eV_per_atom": 2.8, "band_gap_eV": 0.0, "states_at_fermi_level_per_eV_per_atom": 0.43, "unenhanced_sommerfeld_coefficient_mJ_per_K2_per_mol_of_atoms": 1.02, "density_g_per_cm3": 6.55, "volume_Å3_per_atom": 21.27, "magnetic_order": "none", "dimensions_of_bonding": 3, "is_polar": true, "nearest_neighbours_Å": {"Ag–Ag": 2.81, "Ca–Ag": 3.19, "Mg–Ag": 3.23}, "neighbours": {"Ca1": "12 Ag (3 at 3.19, 3 at 3.29 and 6 at 3.38 Å), 3 Mg at 3.39 Å and 1 Ca at 3.57 Å", "Ca2": "12 Ag (6 at 3.30, 3 at 3.32 and 3 at 3.38 Å) and 4 Ca (3 at 3.55 and 1 at 3.57 Å)", "Ca3": "12 Ag (6 at 3.22, 3 at 3.35 and 3 at 3.52 Å), 1 Mg at 3.36 Å and 3 Ca at 3.55 Å", "Mg": "12 Ag (3 at 3.23, 3 at 3.29 and 6 at 3.35 Å) and 4 Ca (1 at 3.36 and 3 at 3.39 Å)", "Ag1": "6 Ag (3 at 2.81 and 3 at 2.82 Å), 3 Ca at 3.29 Å and 3 Mg at 3.29 Å [icosahedron]", "Ag2": "6 Ag at 2.85 Å and 6 Ca (3 at 3.32 and 3 at 3.35 Å) [icosahedron]", "Ag3": "6 Ag (2 at 2.81, 3 at 2.82 and 1 at 2.85 Å), 1 Mg at 3.23 Å and 5 Ca (2 at 3.30, 2 at 3.38 and 1 at 3.52 Å) [icosahedron]", "Ag4": "6 Ag (3 at 2.81, 2 at 2.83 and 1 at 2.85 Å), 4 Ca (1 at 3.19, 2 at 3.22 and 1 at 3.38 Å) and 2 Mg at 3.35 Å [icosahedron]"}, "lowest_mixture_of_other_formulas": [{"formula": "CaAg2", "space_group": "Imma", "share_of_atoms": 0.583, "formation_energy_eV_per_atom": -0.28, "structure_is_from": "the Materials Project"}, {"formula": "Ca2Ag7", "space_group": "Cmcm", "share_of_atoms": 0.25, "formation_energy_eV_per_atom": -0.218, "structure_is_from": "the Materials Project"}, {"formula": "MgAg", "space_group": "Pm-3m", "share_of_atoms": 0.167, "formation_energy_eV_per_atom": -0.211, "structure_is_from": "the Materials Project"}], "energy_above_that_mixture_meV_per_atom": 34}, "notes_on_the_results": {"notes": ["No lower state came from starting with parallel or opposed spins."]}, "run_times": {"relaxation_and_ground_state": ["The learned potential PET-MAD, first guess at the structure, which DFT may not use (12 atoms): 17 s on 4 vCPUs (AMD EPYC).", "r²SCAN single point, 9 runs (12 atoms): from 15 s (196 k-points, light settings) to 36 s (196 k-points, spin-polarised, light settings) on 4 vCPUs (AMD EPYC), summing to 4.2 min.", "r²SCAN single point, 2 runs (24 atoms, 98 k-points, spin-polarised, light settings): 25 to 28 s each on 16 vCPUs (AMD EPYC).", "r²SCAN relaxation (12 atoms, 196 k-points, 4 steps): 14 s on 16 vCPUs (AMD EPYC).", "r²SCAN single point with band energies (12 atoms, 196 k-points, bands at 98 k-points): 14 s on 16 vCPUs (AMD EPYC).", "Together these used 40 vCPU-minutes."]}}